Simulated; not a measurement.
{"formula": "Ru2TaGe", "space_group": "I4/mmm", "property": "orbital make-up of the electronic states", "method": {"name": "r²SCAN, with Löwdin's projections of the states", "program": "our DFT code", "known_error": "In our tests on 61 crystals, our DFT code and VASP agreed within 0.05 eV on a centre and 1 point on a share nine times in ten, but another choice of orbitals often changes a share by 10 to 60% of itself, and typically moves a centre by 0.1 eV, or by 0.3 for an early metal's d and 0.7 for a metal's p."}, "notes": ["Our DFT code projects the states on free atoms' orbitals, made orthogonal by Löwdin's method, and our own script averages over energy, so counts and shares are approximate.", "A shell's centre is the mean energy of the middle 80% of its filled states, over all its element's atoms, and its marks are the means around their 10% and 90% points. Its count includes its share of the bonds, so a formally empty shell has one too.", "Energies are from the Fermi level, and states are counted down to −12 eV, or −17 for Ta 5d, Ge 4s and Ge 4p. A shell may have gaps between its marks, so its centre is a mean and needn't be a level. Weight in a distant band can pull a mark far out, and the centre too.", "Densities of states are of both spins, and are converged to about 5%, except beside narrow peaks and in dips. Those at the Fermi level are averaged over about 0.1 eV, so beside a steep edge they take in its tail.", "The rest of the states lies in shells that aren't named, such as most elements' outer s, or in no orbital, as between the atoms. Most metals' empty p shells aren't projected on, so their neighbours' counts and shares take in part of that weight.", "These states are calculated without spin–orbit coupling, which would split Ta 5d.", "The remaining notes are on the crystal's structure and ground state.", "The magnetic orders were compared without spin–orbit coupling, which is strong on Ru, and can change which is lowest.", "r²SCAN can give a metal moments that are too large, or that the real one lacks, and can choose the wrong order."], "caution": "The crystal's structure or ground state is in some doubt; see the notes after the results.", "values": {"filled_shells": {"Ru 4d": {"electrons_per_atom": 7.4, "centre_eV": -3.51, "lower_mark_eV": -6.0, "upper_mark_eV": -1.5}, "Ta 5d": {"electrons_per_atom": 3.7, "centre_eV": -4.15, "lower_mark_eV": -6.9, "upper_mark_eV": -2.1}, "Ge 4s": {"electrons_per_atom": 1.3, "centre_eV": -10.73, "lower_mark_eV": -11.6, "upper_mark_eV": -5.1}, "Ge 4p": {"electrons_per_atom": 2.8, "centre_eV": -5.35, "lower_mark_eV": -7.2, "upper_mark_eV": -2.4}}, "states_at_the_fermi_level_per_eV_per_atom": 0.42, "mean_states_per_eV_per_atom_in_ranges_from_the_fermi_level": {"−1.5 to 0 eV": 0.25, "−0.3 to 0 eV": 0.56, "0 to 0.3 eV": 0.45, "0 to 1.5 eV": 0.95}, "shares_at_the_fermi_level_percent": {"Ru 4d": 51, "Ta 5d": 29, "Ge 4p": 12, "Ge 4s": 2, "the rest": 6}, "states_at_the_fermi_level_per_eV_per_atom_of_its_element": {"Ru 4d": 0.43, "Ta 5d": 0.48, "Ge 4s": 0.037, "Ge 4p": 0.2}}, "structure": {"cell": {"a": 4.445, "c": 5.963}, "sites": [["Ru", "4d", 0, 0.5, 0.25], ["Ta", "2a", 0, 0, 0], ["Ge", "2b", 0, 0, 0.5]], "relaxed_in": "r²SCAN", "starting_structure": "a calculated one from the Materials Project"}, "ground_state": {"method": "r²SCAN", "program": "our DFT code", "energy_above_hull_meV_per_atom": 77, "magnetic_order": "ferromagnetic", "kind_of_order_is_decided_in_this_method": false}, "notes_on_the_results": {"notes": ["Within 1.5 eV of the Fermi level the density of states, per eV and atom and averaged over about 0.1 eV, is highest (1.43) at +0.60 eV. Within 1.5 eV of the Fermi level it is lowest (0.047) at −0.85 eV.", "The remaining notes are on the crystal's structure and ground state.", "The crystal's relaxation began in space group Fm-3m with 4 atoms in the primitive cell, and didn't keep that symmetry.", "Another structure of this formula, one from OQMD in space group I4/mmm too, with much the same sites, lies 44 meV per atom below the crystal.", "The magnetic order is undecided, since the lowest states are too close to rank with confidence."]}, "run_times": {"this_property": ["Our DFT code, r²SCAN single point with density of states (8 atoms, 384 k-points, 2,475-point k-mesh for the density of states, spin-polarised): 27 s on 16 vCPUs (AMD EPYC)."]}}